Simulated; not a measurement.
{"property": "formation energy and charge levels of a defect in a 2D semiconductor or insulator", "host": "monolayer MoS₂ (2H)", "formula": "MoS2", "defect": "Si on a site of Mo beside an adatom of H", "symbol": "Si_Mo–H_ad", "series": ["Atoms on a site of Mo, beside an adatom of H, in monolayer MoS₂, with what is put in changing", "Monolayers with Si on the site of a cation beside H as an adatom, with the host changing"], "method": "Plane-wave PAW DFT in our DFT code, on a free-standing monolayer that repeats only in its plane, with no symmetry and no vibrations. r²SCAN+rVV10 made 115 rough relaxations in a cell of 48 sites at one k-point, from different sites, remade bonds, random moves and net spins, and from the lowest neutral shapes among 120 relaxations in a learned potential. The search had no starts from the learned potential PET-MAD. In 3,051 other cases its starts gave a neutral form over 0.1 eV (4% of a typical gap) below the other first starts' in 1.0%, and such a form of another defect in 2.4%. That test covered only neutral states. r²SCAN+rVV10 relaxed the lowest few at each charge in the main cell of 108 sites at Γ, and HSE06, which has no dispersion here, relaxed the lowest few of those, and each charge's shape at the next. r²SCAN+rVV10 also tried HSE06's lowest. rev-vdW-DF2 relaxed only r²SCAN+rVV10's lowest, or failing that HSE06's. Each of these three functionals has its own lattice, which is held. Forces were brought under 0.025 eV/Å. The charges from −2 to +2 were tried. The screened hybrid is a single point on HSE06's structure. It is r²SCAN with a share of exact exchange that follows the sheet's calculated screening, from 6% at short range to 100% at long range. Spin–orbit coupling is only in the values that name it, which are single points with any moment along the normal. Each listed charge's lowest state in the main cell was tested by our DFT code's search for lower electronic states. A charged cell is corrected to a lone defect by our own form of the dielectric-slab correction (after Komsa and others, Phys. Rev. X 4, 031044), with r²SCAN+rVV10's static polarisabilities and the far atoms' potentials.", "lab_check_and_known_error": "This kind missed its lab check for levels, sites and ionisation energies, and passed it for the type of doping. The levels were measured by tunnelling in Mo and W dichalcogenides on substrates, while these sheets are free, and are themselves uncertain by 0.1 to 0.35 eV. With spin–orbit shifts added, HSE06's one-electron levels missed 21 measured depths by 0.30 eV on average (14% of the gap, against a mark of 10%), mostly by being shallower, and ordered 87% of clearly different pairs rightly. Its charge transition levels missed 12 by 0.29 eV (15%), the screened hybrid's by 0.27 (14%), and both ordered only 55% rightly. HSE06 had the measured type of doping in 24 of 26 cases, and the site, shape or spin in 10 of 14, some of them measured on thicker crystals, and two hosts' ionisation energies missed by 3% on average. Before doubtful measurements were set aside those were 25 of 29, 10 of 15 and, for three hosts, 6%. No formation energy was checked against a measurement. In r²SCAN+rVV10, and mostly in Mo and W dichalcogenides, a cell about twice as large moved formation energies and levels by 0.02 eV on average (under 1% of the mean energy or gap), though a shallow carrier's can move by 0.2. In that functional VASP repeated 49 formation energies to 0.02 eV on average (0.7% of their mean size), and 99 levels to under 0.01 eV (0.3% of the gap). In 59 cases from across this kind, a search with three times the starts found an HSE06 state that was over 0.1 eV lower (4% of a typical gap) at 10 of 195 charges, by up to 0.85 eV, though at none in a Mo or W dichalcogenide.", "definitions": "A defect counts as named while its guests stay near their sites and no other atom leaves its own by most of a bond. Other defects of the same atoms, such as swaps, weren't searched in full. Charge transition levels are thermodynamic, between the lowest shapes and spins found at each charge, and include the weakly screened energy of charging a sheet in vacuum. Of the band gaps, only the screened hybrid's and G₀W₀'s have that energy too, so a level just beyond another method's edge (a negative depth) can be inside a free sheet's gap. The screened hybrid's depths can be a few tenths of an eV too large, as its gap is mostly wider than G₀W₀'s and lacks spin–orbit coupling. A substrate or a dielectric would narrow the gap, and make donors and acceptors shallower. A carrier spreads over the cell if its mean weight on the outer half of the atoms is over 60% of that on all. A charge that is only such a carrier isn't counted, and a method that doesn't hold a charge has no value for its levels. A defect that is positive at mid-gap acts as a donor, and one that is negative as an acceptor, while a neutral one may still be a deep trap. There two charges are given where a level lies within 0.1 eV, and a neutral defect's spread carrier counts as given up. The screening length is 2π times the in-plane polarisability. One-electron levels are Kohn–Sham eigenvalues above that method's valence band, aligned by the far atoms with no charge correction. They're among the ten bands on either side of the last filled one, less those that spread over the cell. Without spin or spin–orbit coupling each holds two electrons. HSE06's solid reservoirs have r²SCAN+rVV10's cells, which are scaled to its own minimum unless they hold layers, chains or molecules. In a limit that is rich in one of the host's elements, the monolayer sets the other's, and no further compound is considered. A method in which the monolayer is unstable against its elements has no such limits. Heights count from the bent sheet, and nearest atoms are in Å from the defect's middle, with z along the normal. Moments are Hirshfeld's. A small v is a vacancy.", "notes": ["Si_Mo–H_ad(+1) has another spin within 0.05 eV in HSE06, so its spin is undecided.", "Si_Mo–H_ad(+1) has opposed moments in HSE06, which favours them, so it may be a broken-symmetry stand-in for the true spin state. Its largest moment is 0.5 μB there, and 0.4 in r²SCAN+rVV10.", "In r²SCAN+rVV10 the level to the charge +2 lies well inside the valence band, and isn't listed.", "At the charge -2, r²SCAN+rVV10 didn't hold a further electron at the defect."], "host_values": {"lattice_constants_Å": {"HSE06": [3.15], "r²SCAN+rVV10": [3.172], "rev-vdW-DF2": [3.17]}, "bonds_in_HSE06_Å": {"Mo–S": [2.39]}, "band_gap_eV": {"HSE06": 2.22, "screened hybrid": 2.75, "r²SCAN+rVV10": 1.77, "rev-vdW-DF2": 1.73, "r²SCAN+rVV10 with spin–orbit coupling": 1.73, "G₀W₀ from r²SCAN, on HSE06's structure": 2.49}, "valence_band_from_the_vacuum_eV": {"HSE06": -6.38, "screened hybrid": -6.66, "r²SCAN+rVV10": -6.16, "rev-vdW-DF2": -6.16, "r²SCAN+rVV10 with spin–orbit coupling": -6.12}, "static_screening_length_in_r²SCAN+rVV10_Å": 42.2, "formation_energy_eV_per_formula_unit": {"HSE06": -2.92, "r²SCAN+rVV10": -2.78, "rev-vdW-DF2": -2.68}}, "formation_energy_when_neutral_eV": {"from diamond-structure Si, H₂ gas and bcc Mo": {"HSE06": 3.74, "r²SCAN+rVV10": 3.56, "rev-vdW-DF2": 3.61}, "on the two limits": "They are lower bounds, since a guest's own compounds with the host's elements may form first, which can raise them by several eV.", "Mo-rich, with Si from diamond-structure Si and H from H₂ gas": {"HSE06": 3.74, "r²SCAN+rVV10": 3.56, "rev-vdW-DF2": 3.61}, "S-rich, with Si from diamond-structure Si and H from H₂ gas": {"HSE06": 0.82, "r²SCAN+rVV10": 0.78, "rev-vdW-DF2": 0.93}}, "energy_to_part_it_into_its_two_neutral_defects_eV": {"HSE06": 2.28, "r²SCAN+rVV10": 2.19, "rev-vdW-DF2": 2.23}, "charge_with_the_Fermi_level_at_mid_gap": {"HSE06": "0 or -1", "screened hybrid": "0 or -1", "r²SCAN+rVV10": "0 or -1", "rev-vdW-DF2": "0 or -1"}, "charges_stable_within_the_gap": {"HSE06": [1, 0, -1], "screened hybrid": [1, 0, -1]}, "charge_transition_levels": [{"transition": "(+1/0)", "from_the_vacuum_eV": {"HSE06": -6.05, "screened hybrid": -6.03, "r²SCAN+rVV10": -6.06, "rev-vdW-DF2": -6.15, "r²SCAN+rVV10 with spin–orbit coupling": -6.05}, "above_the_valence_band_eV": {"HSE06": 0.33, "screened hybrid": 0.63, "r²SCAN+rVV10": 0.1, "rev-vdW-DF2": 0.01, "r²SCAN+rVV10 with spin–orbit coupling": 0.07}, "below_the_conduction_band_eV": {"HSE06": 1.9, "screened hybrid": 2.13, "r²SCAN+rVV10": 1.66, "rev-vdW-DF2": 1.72, "r²SCAN+rVV10 with spin–orbit coupling": 1.66}}, {"transition": "(0/-1)", "from_the_vacuum_eV": {"HSE06": -5.24, "screened hybrid": -5.21, "r²SCAN+rVV10": -5.21, "rev-vdW-DF2": -5.25, "r²SCAN+rVV10 with spin–orbit coupling": -5.21}, "above_the_valence_band_eV": {"HSE06": 1.14, "screened hybrid": 1.45, "r²SCAN+rVV10": 0.95, "rev-vdW-DF2": 0.91, "r²SCAN+rVV10 with spin–orbit coupling": 0.92}, "below_the_conduction_band_eV": {"HSE06": 1.08, "screened hybrid": 1.31, "r²SCAN+rVV10": 0.82, "rev-vdW-DF2": 0.81, "r²SCAN+rVV10 with spin–orbit coupling": 0.81}}], "agreement_of_the_methods": "HSE06, r²SCAN+rVV10 and rev-vdW-DF2 agree on the sign of the formation energy from the elements, and span 0.18 eV, or 5% of the largest. HSE06, screened hybrid, r²SCAN+rVV10 and rev-vdW-DF2 agree on its charge at mid-gap, though a level lies close to there. From the vacuum, the 4 functionals' (+1/0) levels span 0.12 eV, or 5% of HSE06's gap. From the vacuum, the 4 functionals' (0/-1) levels span 0.04 eV, or 2% of HSE06's gap.", "states": [{"charge": 1, "method": "HSE06", "net_spin_μB": 0, "structure": "One Si lies 0.30 Å along the normal and 0.52 Å sideways from a site of Mo, with 5 S at 2.20 (×2), 2.26 (×2) and 2.29 Å and 2 Mo at 2.77 Å. From it, that site's other neighbours are 1 S at 3.28 Å. One H lies 1.21 Å beyond the sheet's outer plane of atoms, leaning from its nearest atom, with 1 S at 1.35 Å. The sheet bends by 0.2 Å across the cell. The Si and the H are 4.61 Å apart.", "largest_moments_μB": ["Mo -0.48", "Mo 0.48", "Mo 0.33", "Mo -0.33"], "Bader_charges_e": ["Si +2.35", "H +0.03"], "one_electron_levels_in_the_gap_eV": {"HSE06": ["1.00: up, empty, 67% on Mo, 31% on S", "1.98: up, empty, 70% on Mo, 28% on S", "0.99: down, empty, 67% on Mo, 31% on S", "1.98: down, empty, 70% on Mo, 28% on S"], "r²SCAN+rVV10 with spin–orbit coupling": ["0.50 (×2): empty", "1.52 (×2): empty"]}, "charge_correction_eV": 0.79, "nearest_atoms": ["Si 1.45 0.84 -0.30", "H -1.45 -0.84 2.86", "S -0.70 -0.41 1.82", "S -0.41 -0.24 -1.08", "S 2.49 -0.30 1.35", "S 0.99 2.30 1.36", "S 0.99 2.49 -1.68", "S 2.65 -0.39 -1.68", "S -2.22 -3.15 1.68", "S -3.83 -0.35 1.68", "Mo 2.65 3.33 -0.10", "Mo 4.21 0.63 -0.10", "Mo -2.26 0.57 0.19", "Mo -0.64 -2.24 0.19", "Mo -0.60 3.38 -0.04", "Mo 2.63 -2.21 -0.04", "S 4.22 2.44 -1.64", "S 1.07 -3.09 1.60", "S -2.14 2.47 1.60", "S 4.18 2.41 1.48"], "next_states_found": [{"higher_by_eV": {"HSE06": 0.01}, "net_spin_μB": 2, "structure": "One Si lies 0.29 Å along the normal and 0.53 Å sideways from a site of Mo, with 5 S at 2.20 (×2), 2.26 (×2) and 2.30 Å and 2 Mo at 2.77 Å. From it, that site's other neighbours are 1 S at 3.28 Å. One H lies 1.21 Å beyond the sheet's outer plane of atoms, leaning from its nearest atom, with 1 S at 1.35 Å. The sheet bends by 0.2 Å across the cell. The Si and the H are 4.62 Å apart."}, {"higher_by_eV": {"HSE06": 0.16}, "net_spin_μB": 2, "structure": "One Si lies 0.32 Å along the normal and 0.53 Å sideways from a site of Mo, with 5 S at 2.20 (×2), 2.27 (×2) and 2.29 Å and 2 Mo at 2.77 Å. From it, that site's other neighbours are 1 S at 3.58 Å. One H lies 1.81 Å along the normal and 0.87 Å sideways from a site of Mo, with 1 S at 1.35 Å. The sheet bends by 0.2 Å across the cell. The Si and the H are 2.60 Å apart."}]}, {"charge": 0, "method": "HSE06", "net_spin_μB": 1, "structure": "One Si lies 0.29 Å along the normal and 0.50 Å sideways from a site of Mo, with 5 S at 2.21 (×2), 2.23 and 2.27 (×2) Å and 2 Mo at 2.79 Å. From it, that site's other neighbours are 1 S at 3.22 Å. One H lies 1.18 Å beyond the sheet's outer plane of atoms, leaning from its nearest atom, with 1 S at 1.35 Å. The Si and the H are 4.56 Å apart.", "largest_moments_μB": ["Mo 0.49", "Mo 0.31", "Mo 0.06"], "Bader_charges_e": ["Si +2.37", "H +0.01"], "one_electron_levels_in_the_gap_eV": {"HSE06": ["0.37: up, filled, 67% on Mo, 30% on S", "2.02: up, empty, 71% on Mo, 28% on S", "0.37: down, filled, 66% on Mo, 30% on S", "1.10: down, empty, 66% on Mo, 31% on S"], "r²SCAN+rVV10 with spin–orbit coupling": ["0.09: filled", "0.28: filled", "0.37: filled", "0.60: empty"]}, "nearest_atoms": ["Si 1.43 0.85 -0.30", "H -1.43 -0.85 2.82", "S -0.67 -0.41 1.80", "S -0.39 -0.24 -1.09", "S 2.45 -0.28 1.34", "S 2.63 -0.38 -1.67", "S 0.99 2.51 -1.67", "S 0.99 2.34 1.36", "S -2.19 -3.14 1.66", "S -3.82 -0.35 1.67", "Mo 4.21 0.62 -0.09", "Mo 2.65 3.35 -0.09", "Mo -2.24 0.56 0.17", "Mo -0.59 -2.25 0.16", "Mo 2.58 -2.22 -0.03", "Mo -0.59 3.40 -0.04", "S 4.22 2.43 -1.63", "S 1.07 -3.11 1.60", "S -2.13 2.46 1.59", "S 4.18 2.41 1.48"], "next_states_found": [{"higher_by_eV": {"HSE06": 0.16}, "net_spin_μB": 1, "structure": "One Si lies 0.31 Å along the normal and 0.50 Å sideways from a site of Mo, with 5 S at 2.19, 2.21, 2.25 (×2) and 2.29 Å and 2 Mo at 2.79 Å. From it, that site's other neighbours are 1 S at 3.52 Å. One H lies 1.80 Å along the normal and 0.84 Å sideways from a site of Mo, with 1 S at 1.35 Å. The sheet bends by 0.2 Å across the cell. The Si and the H are 2.55 Å apart."}]}, {"charge": -1, "method": "HSE06", "net_spin_μB": 0, "structure": "One Si lies 0.27 Å along the normal and 0.49 Å sideways from a site of Mo, with 5 S at 2.21 (×2) and 2.24 (×3) Å and 2 Mo at 2.81 Å. From it, that site's other neighbours are 1 S at 3.17 Å. One H lies 1.15 Å beyond the sheet's outer plane of atoms, leaning from its nearest atom, with 1 S at 1.35 Å. The Si and the H are 4.51 Å apart.", "Bader_charges_e": ["Si +2.41", "H -0.01"], "one_electron_levels_in_the_gap_eV": {"HSE06": ["0.18: filled, 62% on Mo, 33% on S, 5% on Si", "0.39: filled, 65% on Mo, 31% on S", "0.53: filled, 67% on Mo, 31% on S"], "r²SCAN+rVV10 with spin–orbit coupling": ["0.13 (×2): filled", "0.39 (×2): filled", "0.52 (×2): filled"]}, "charge_correction_eV": 0.72, "nearest_atoms": ["Si 1.43 0.83 -0.27", "H -1.43 -0.83 2.79", "S -0.66 -0.38 1.78", "S -0.38 -0.22 -1.09", "S 0.99 2.31 1.35", "S 2.49 -0.30 1.35", "S 0.99 2.49 -1.65", "S 2.65 -0.39 -1.65", "S -2.19 -3.12 1.65", "S -3.80 -0.33 1.65", "Mo 2.64 3.36 -0.08", "Mo 4.23 0.60 -0.08", "Mo -2.22 0.61 0.16", "Mo -0.58 -2.23 0.16", "Mo -0.63 3.36 -0.03", "Mo 2.60 -2.23 -0.03", "S 4.21 2.43 -1.62", "S -2.15 2.48 1.59", "S 1.07 -3.10 1.59", "S 4.17 2.41 1.48"], "next_states_found": [{"higher_by_eV": {"HSE06": 0.18}, "net_spin_μB": 0, "structure": "One Si lies 0.29 Å along the normal and 0.49 Å sideways from a site of Mo, with 5 S at 2.20 (×2), 2.23 and 2.26 (×2) Å and 2 Mo at 2.81 Å. From it, that site's other neighbours are 1 S at 3.46 Å. One H lies 1.80 Å along the normal and 0.81 Å sideways from a site of Mo, with 1 S at 1.35 Å. The sheet bends by 0.1 Å across the cell. The Si and the H are 2.50 Å apart."}]}], "lowest_neutral_shapes_of_the_search": [{"method": "r²SCAN+rVV10, roughly, in the small cell", "above_the_lowest_eV": 0.0, "net_spin_μB": 1, "structure": "One Si lies 0.29 Å along the normal and 0.51 Å sideways from a site of Mo, with 5 S at 2.21 (×2), 2.24, 2.27 and 2.30 Å and 2 Mo at 2.80 Å. From it, that site's other neighbours are 1 S at 3.26 Å. One H lies 1.19 Å beyond the sheet's outer plane of atoms, leaning from its nearest atom, with 1 S at 1.35 Å. The Si and the H are 4.60 Å apart."}, {"method": "r²SCAN+rVV10, roughly, in the small cell", "above_the_lowest_eV": 0.03, "net_spin_μB": 1, "structure": "One Si lies 0.32 Å along the normal and 0.51 Å sideways from a site of Mo, with 5 S at 2.20, 2.22, 2.26 (×2) and 2.31 Å and 2 Mo at 2.79 Å. From it, that site's other neighbours are 1 S at 3.56 Å. One H lies 1.83 Å along the normal and 0.87 Å sideways from a site of Mo, with 1 S at 1.35 Å. The Si and the H are 2.59 Å apart."}, {"method": "r²SCAN+rVV10, roughly, in the small cell", "above_the_lowest_eV": 0.73, "net_spin_μB": 1, "structure": "One Si lies 0.26 Å along the normal and 0.64 Å sideways from a site of Mo, with 5 S at 2.21 (×3), 2.26 and 2.35 Å and 2 Mo at 2.70 Å. From it, that site's other neighbours are 1 S at 3.31 Å. One H lies 0.85 Å beyond the sheet's outer plane of atoms, in line with a site of S along the normal, with 1 S at 1.37 Å. Around a taken site of Mo, S–S has closed from 3.11 to 2.72 Å. The Si and the H are 3.02 Å apart."}], "run_times": ["r²SCAN+rVV10 single point in our DFT code (48 atoms): 16 s on 4 vCPUs (AMD EPYC).", "r²SCAN+rVV10 rough relaxations of the search, up to eight in turn, in our DFT code, 17 runs (49 atoms): 140 to 1,767 s each on 4 vCPUs (AMD EPYC 9755).", "relaxations with a learned potential, and not DFT (49 atoms): 7 s on one shared H100.", "r²SCAN+rVV10 single point in our DFT code, 5 runs (108 to 109 atoms): 28 to 135 s each on 16 vCPUs (AMD EPYC, AMD EPYC 9755, Intel Xeon 6975P-C).", "r²SCAN+rVV10 relaxation in our DFT code, 15 runs (109 atoms): 93 to 367 s each on 16 vCPUs (AMD EPYC 9755, Intel Xeon 6975P-C).", "HSE06 single point in our DFT code (108 atoms): 13 s on one H200.", "HSE06 relaxation in our DFT code, 7 runs (109 atoms): 14 to 23 s each on one H100.", "HSE06 search for a lower electronic state in our DFT code, 3 runs (109 atoms): 38 to 51 s each on one H100.", "r²SCAN+rVV10 search for a lower electronic state in our DFT code, 3 runs (109 atoms): 320 to 533 s each on 16 vCPUs (AMD EPYC 9755, Intel Xeon 6975P-C).", "screened hybrid single point in our DFT code (108 atoms): 24 s on one H200.", "screened hybrid single point with a search for a lower electronic state in our DFT code, 3 runs (109 atoms): 45 to 118 s each on one H100.", "rev-vdW-DF2 single point in our DFT code (108 atoms): 30 s on 16 vCPUs (AMD EPYC).", "rev-vdW-DF2 relaxation with a search for a lower electronic state in our DFT code, 3 runs (109 atoms): 116 to 415 s each on 16 vCPUs (AMD EPYC 9755).", "r²SCAN+rVV10 spin–orbit single point in our DFT code (108 atoms): 11 s on one H200.", "r²SCAN+rVV10 spin–orbit single point with a search for a lower electronic state in our DFT code, 3 runs (109 atoms): 20 to 38 s each on one H100."]}